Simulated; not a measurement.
{"formula": "CsTlCuF6", "space_group": "Imma", "property": "magnetic ground state among collinear orders", "method": {"name": "r²SCAN", "program": "dft", "known_error": "On insulators without a U in our tests, it told rightly whether a magnet has a net moment or is an antiferromagnet in 124 of 135, missed measured ordered moments by 0.4 μB on average, and gave an order to 9 of 22 that really have none. Its competing phases and elements may have used any of our builds. Put on one zero, their energies agreed within 0.13 meV per atom in nine of ten, but about one magnetic run in fifty ended in another state."}, "notes": ["The moments are spins alone, and a site's is that within a sphere whose radius is about 0.4 of its atom's shortest bond.", "The values with spin–orbit coupling rest on a further run, with no atom moved and the spins started along c. All the others leave it out."], "caution": "Some of these results are doubtful; see the notes after them.", "structure": {"cell": {"a": 7.3, "b": 8.008, "c": 10.919}, "sites": [["Cs", "4e", 0, 0.25, 0.5866], ["Tl", "4a", 0, 0, 0], ["Cu", "4c", 0.25, 0.25, 0.25], ["F", "4e", 0, 0.25, 0.2841], ["F", "4e", 0, 0.25, 0.9084], ["F", "16j", 0.2243, 0.0671, 0.1174]], "relaxed_in": "r²SCAN", "starting_structure": "a calculated one from the Materials Project"}, "values": {"magnetic_order": "antiferromagnetic", "kind_of_order_is_decided_in_this_method": true, "net_moment_μB_per_formula_unit": 0.0, "site_moments_μB": {"Cu": [0.76, -0.76]}, "with_spin_orbit": {"sizes_of_spin_moments_μB": {"Cu": 0.75}}, "without_it_on_the_same_k_points": {"sizes_of_spin_moments_μB": {"Cu": 0.76}}, "list_of_orders": [{"order": "the ground state's order (spins opposed in all of the Cu–Cu pairs at 3.64 Å and none at 6.79 Å)", "energy_meV_per_magnetic_atom": -59}, {"order": "spins opposed in all of the Cu–Cu pairs at 3.64 Å and half at 6.79 Å", "energy_meV_per_magnetic_atom": -59}, {"order": "spins opposed in all of the Cu–Cu pairs at 3.64 Å and all at 6.79 Å", "energy_meV_per_magnetic_atom": -58}, {"order": "spins opposed in half of the Cu–Cu pairs at 3.64 Å and none at 6.79 Å", "energy_meV_per_magnetic_atom": -30}, {"order": "parallel spins", "energy_meV_per_magnetic_atom": 0}]}, "ground_state": {"method": "r²SCAN", "program": "dft", "energy_above_hull_meV_per_atom": 12}, "notes_on_the_results": {"notes": ["By their coarse meshes of k-points, the list's energies can be several meV off.", "Spins are opposed in all of the Cu–Cu pairs at 3.65 Å. The spins form alternating (100) layers, 3.7 Å apart. The pairs that F bridges at over 140° are Cu–F–Cu at 3.65 Å (157°), all opposed.", "This is the lowest state found from nine collinear starts. The list's distances and energies, per Cu, are from rougher runs with fewer k-points, on the structure relaxed from parallel spins. With the two compared states relaxed and with the full k-points, this state lies 64 meV per Cu below parallel spins. The list leaves out further states, from −30 up.", "Without a U, the gap in r²SCAN of a compound with moments on an open d shell can be several times too narrow."]}}